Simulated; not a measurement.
{"formula": "BaTi5O11", "space_group": "P2_1/c", "property": "permittivity and refractive index", "units": {}, "notes": ["The starting structure is a measured one from the Crystallography Open Database, with 68 atoms in the primitive cell.", "A method without structure_from relaxed the crystal itself. Its time sums all of its runs on this crystal, with any search of magnetic orders. A method with structure_from starts from that ground state, whose runs its time leaves out, and so does one with relaxed_again_from, which then relaxes the crystal by its own method. Runs on elements and free atoms, which many crystals share, are mostly left out too. Machines differ, so like runs' times can differ severalfold. K-points are counted before symmetry."], "notes_on_several_methods": [{"methods": ["B3LYP", "HSE06", "HSE06+D3", "HSEsol", "PBE0", "r²SCAN0", "r²SCANh"], "note": "The force constants come from a coarser k-mesh than usual, and are corrected by the change that r²SCAN shows between the two."}, {"methods": ["B3LYP", "HSE06", "HSE06+D3", "HSEsol", "PBE0", "r²SCANh"], "note": "Those differ slightly, which adds to the error of any difference between the runs, and can by itself fail a check."}], "caution": "Some of these results are doubtful; see the notes after them.", "calculated": {"the local density approximation": [{"method": "LDA", "program": "dft", "structure_from": "LDA", "calculation": "the dielectric response", "qualified_as": {"refractive index": "of the electrons alone, at long wavelengths", "birefringence": "of the electrons alone, at long wavelengths; in size"}, "caution": "Some of these results are doubtful; see the notes after them.", "values": {"static permittivity": 43.7, "electronic permittivity": 6.02, "refractive index": 2.45, "birefringence": 0.0759}, "details": {"static permittivity": "a mean over directions, with 38.8 along a, 41.8 across it in the plane of a and b, and 50.4 normal to that of the calculated P2_1/c cell", "electronic permittivity": "a mean over directions, with 5.95 along a, 6.01 across it in the plane of a and b, and 6.09 normal to that of the calculated P2_1/c cell", "refractive index": "a mean over directions, with 2.44 along a, 2.45 across it in the plane of a and b, and 2.47 normal to that of the calculated P2_1/c cell"}, "vCPU_hours": 2.2, "longest_run": "LDA DFPT Γ-point phonons, permittivity and Born charges with their ground state (68 atoms, 18 k-points, further k-points of its own for the field's response): 8.2 min on 16 vCPUs (AMD EPYC)"}], "GGAs": [{"method": "BLYP", "program": "dft", "structure_from": "BLYP", "calculation": "the dielectric response", "qualified_as": {"refractive index": "of the electrons alone, at long wavelengths", "birefringence": "of the electrons alone, at long wavelengths; in size"}, "caution": "Some of these results are doubtful; see the notes after them.", "values": {"static permittivity": 69.2, "electronic permittivity": 5.72, "refractive index": 2.39, "birefringence": 0.0603}, "details": {"static permittivity": "a mean over directions, with 64.6 along a, 75.5 across it in the plane of a and b, and 67.4 normal to that of the calculated P2_1/c cell", "electronic permittivity": "a mean over directions, with 5.71 along a, 5.68 across it in the plane of a and b, and 5.78 normal to that of the calculated P2_1/c cell", "refractive index": "a mean over directions, with 2.39 along a, 2.38 across it in the plane of a and b, and 2.4 normal to that of the calculated P2_1/c cell"}, "vCPU_hours": 1.9, "longest_run": "BLYP DFPT Γ-point phonons, permittivity and Born charges with their ground state (68 atoms, 18 k-points, further k-points of its own for the field's response): 7.0 min on 16 vCPUs (AMD EPYC)"}, {"method": "PBE", "program": "dft", "structure_from": "PBE", "calculation": "the dielectric response", "qualified_as": {"refractive index": "of the electrons alone, at long wavelengths", "birefringence": "of the electrons alone, at long wavelengths; in size"}, "values": {"static permittivity": 68.0, "electronic permittivity": 5.87, "refractive index": 2.42, "birefringence": 0.0709}, "details": {"static permittivity": "a mean over directions, with 57.8 along a, 70.2 across it in the plane of a and b, and 76.1 normal to that of the calculated P2_1/c cell", "electronic permittivity": "a mean over directions, with 5.82 along a, 5.86 across it in the plane of a and b, and 5.93 normal to that of the calculated P2_1/c cell", "refractive index": "a mean over directions, with 2.41 along a, 2.42 across it in the plane of a and b, and 2.44 normal to that of the calculated P2_1/c cell"}, "vCPU_hours": 38, "longest_run": "PBE DFPT Γ-point phonons, permittivity and Born charges with their ground state (68 atoms, 18 k-points, 32-point k-mesh for the field's response in a reduced basis): 2.4 h on 16 vCPUs (AMD EPYC)"}, {"method": "PBEsol", "program": "dft", "structure_from": "PBEsol", "calculation": "the dielectric response", "qualified_as": {"refractive index": "of the electrons alone, at long wavelengths", "birefringence": "of the electrons alone, at long wavelengths; in size"}, "caution": "Some of these results are doubtful; see the notes after them.", "values": {"static permittivity": 51.4, "electronic permittivity": 5.97, "refractive index": 2.44, "birefringence": 0.0743}, "details": {"static permittivity": "a mean over directions, with 44.7 along a, 49.6 across it in the plane of a and b, and 59.8 normal to that of the calculated P2_1/c cell", "electronic permittivity": "a mean over directions, with 5.9 along a, 5.97 across it in the plane of a and b, and 6.04 normal to that of the calculated P2_1/c cell", "refractive index": "a mean over directions, with 2.43 along a, 2.44 across it in the plane of a and b, and 2.46 normal to that of the calculated P2_1/c cell"}, "vCPU_hours": 4.1, "longest_run": "PBEsol DFPT Γ-point phonons, permittivity and Born charges with their ground state (68 atoms, 18 k-points, further k-points of its own for the field's response): 15 min on 16 vCPUs (Intel Xeon)"}, {"method": "revPBE", "program": "dft", "structure_from": "revPBE", "calculation": "the dielectric response", "qualified_as": {"refractive index": "of the electrons alone, at long wavelengths", "birefringence": "of the electrons alone, at long wavelengths; in size"}, "values": {"static permittivity": 82.9, "electronic permittivity": 5.75, "refractive index": 2.4, "birefringence": 0.0605}, "details": {"static permittivity": "a mean over directions, with 70.5 along a, 102 across it in the plane of a and b, and 75.9 normal to that of the calculated P2_1/c cell", "electronic permittivity": "a mean over directions, with 5.73 along a, 5.71 across it in the plane of a and b, and 5.8 normal to that of the calculated P2_1/c cell", "refractive index": "a mean over directions, with 2.39 along a, 2.39 across it in the plane of a and b, and 2.41 normal to that of the calculated P2_1/c cell"}, "vCPU_hours": 17, "longest_run": "revPBE DFPT Γ-point phonons with their ground state (68 atoms, 72 k-points): 47 min on 16 vCPUs (AMD EPYC)"}, {"method": "RPBE", "program": "dft", "structure_from": "RPBE", "calculation": "the dielectric response", "qualified_as": {"refractive index": "of the electrons alone, at long wavelengths", "birefringence": "of the electrons alone, at long wavelengths; in size"}, "values": {"static permittivity": 75.6, "electronic permittivity": 5.66, "refractive index": 2.38, "birefringence": 0.0523}, "details": {"static permittivity": "a mean over directions, with 75.9 along a, 85.1 across it in the plane of a and b, and 65.7 normal to that of the calculated P2_1/c cell", "electronic permittivity": "a mean over directions, with 5.69 along a, 5.59 across it in the plane of a and b, and 5.7 normal to that of the calculated P2_1/c cell", "refractive index": "a mean over directions, with 2.39 along a, 2.36 across it in the plane of a and b, and 2.39 normal to that of the calculated P2_1/c cell"}, "vCPU_hours": 13, "longest_run": "RPBE DFPT Γ-point phonons with their ground state (68 atoms, 72 k-points): 41 min on 16 vCPUs (AMD EPYC)"}], "GGAs with dispersion forces": [{"method": "PBE+D3", "program": "dft", "structure_from": "PBE+D3", "calculation": "the dielectric response", "qualified_as": {"refractive index": "of the electrons alone, at long wavelengths", "birefringence": "of the electrons alone, at long wavelengths; in size"}, "values": {"static permittivity": 55.8, "electronic permittivity": 5.92, "refractive index": 2.43, "birefringence": 0.075}, "details": {"static permittivity": "a mean over directions, with 48.6 along a, 54.6 across it in the plane of a and b, and 64.1 normal to that of the calculated P2_1/c cell", "electronic permittivity": "a mean over directions, with 5.86 along a, 5.91 across it in the plane of a and b, and 5.98 normal to that of the calculated P2_1/c cell", "refractive index": "a mean over directions, with 2.42 along a, 2.43 across it in the plane of a and b, and 2.45 normal to that of the calculated P2_1/c cell"}, "vCPU_hours": 29, "longest_run": "PBE+D3 DFPT Γ-point phonons, permittivity and Born charges with their ground state (68 atoms, 18 k-points, 32-point k-mesh for the field's response in a reduced basis): 1.8 h on 16 vCPUs (AMD EPYC)"}, {"method": "revPBE+D3", "program": "dft", "structure_from": "revPBE+D3", "calculation": "the dielectric response", "qualified_as": {"refractive index": "of the electrons alone, at long wavelengths", "birefringence": "of the electrons alone, at long wavelengths; in size"}, "caution": "Some of these results are doubtful; see the notes after them.", "values": {"static permittivity": 55.9, "electronic permittivity": 5.89, "refractive index": 2.43, "birefringence": 0.0743}, "details": {"static permittivity": "a mean over directions, with 49.1 along a, 54.6 across it in the plane of a and b, and 64 normal to that of the calculated P2_1/c cell", "electronic permittivity": "a mean over directions, with 5.84 along a, 5.89 across it in the plane of a and b, and 5.95 normal to that of the calculated P2_1/c cell", "refractive index": "a mean over directions, with 2.42 along a, 2.43 across it in the plane of a and b, and 2.44 normal to that of the calculated P2_1/c cell"}, "vCPU_hours": 4.1, "longest_run": "revPBE+D3 DFPT Γ-point phonons, permittivity and Born charges with their ground state (68 atoms, 18 k-points, further k-points of its own for the field's response): 15 min on 16 vCPUs (Intel Xeon)"}], "meta-GGAs": [{"method": "r²SCAN", "program": "dft", "structure_from": "r²SCAN", "calculation": "the dielectric response", "qualified_as": {"refractive index": "of the electrons alone, at long wavelengths", "birefringence": "of the electrons alone, at long wavelengths; in size"}, "values": {"static permittivity": 49.3, "electronic permittivity": 5.41, "refractive index": 2.33, "birefringence": 0.0707}, "details": {"static permittivity": "a mean over directions, with 42.9 along a, 47.2 across it in the plane of a and b, and 57.8 normal to that of the calculated P2_1/c cell", "electronic permittivity": "a mean over directions, with 5.35 along a, 5.42 across it in the plane of a and b, and 5.48 normal to that of the calculated P2_1/c cell", "refractive index": "a mean over directions, with 2.31 along a, 2.33 across it in the plane of a and b, and 2.34 normal to that of the calculated P2_1/c cell"}, "vCPU_hours": 2.4, "longest_run": "r²SCAN DFPT Γ-point phonons, permittivity and Born charges with their ground state (68 atoms, 12 k-points, further k-points of its own for the field's response): 8.8 min on 16 vCPUs (AMD EPYC)"}, {"method": "r²SCAN", "program": "dft", "structure_from": "r²SCAN+rVV10", "calculation": "the dielectric response", "qualified_as": {"refractive index": "of the electrons alone, at long wavelengths", "birefringence": "of the electrons alone, at long wavelengths; in size"}, "values": {"electronic permittivity": 5.43, "refractive index": 2.33, "birefringence": 0.0713}, "details": {"electronic permittivity": "a mean over directions, with 5.37 along a, 5.43 across it in the plane of a and b, and 5.5 normal to that of the calculated P2_1/c cell", "refractive index": "a mean over directions, with 2.32 along a, 2.33 across it in the plane of a and b, and 2.34 normal to that of the calculated P2_1/c cell"}, "vCPU_hours": 5.0, "longest_run": "r²SCAN+rVV10 finite-difference Γ-point phonons with their ground state (68 atoms, 12 k-points): 17 min on 16 vCPUs (AMD EPYC)", "time_is_shared_with": ["r²SCAN+rVV10"]}, {"method": "r²SCAN", "program": "dft", "structure_from": "r²SCAN+D4", "calculation": "the dielectric response", "qualified_as": {"refractive index": "of the electrons alone, at long wavelengths", "birefringence": "of the electrons alone, at long wavelengths; in size"}, "values": {"electronic permittivity": 5.42, "refractive index": 2.33, "birefringence": 0.0711}, "details": {"electronic permittivity": "a mean over directions, with 5.35 along a, 5.42 across it in the plane of a and b, and 5.48 normal to that of the calculated P2_1/c cell", "refractive index": "a mean over directions, with 2.31 along a, 2.33 across it in the plane of a and b, and 2.34 normal to that of the calculated P2_1/c cell"}, "vCPU_hours": 7.1, "longest_run": "r²SCAN+D4 finite-difference Γ-point phonons with their ground state (68 atoms, 12 k-points): 25 min on 16 vCPUs (AMD EPYC)", "time_is_shared_with": ["r²SCAN+D4"]}, {"method": "r²SCAN+D3", "program": "dft", "structure_from": "r²SCAN+D3", "calculation": "the dielectric response", "qualified_as": {"refractive index": "of the electrons alone, at long wavelengths", "birefringence": "of the electrons alone, at long wavelengths; in size"}, "caution": "Some of these results are doubtful; see the notes after them.", "values": {"static permittivity": 45.7, "electronic permittivity": 5.43, "refractive index": 2.33, "birefringence": 0.0713}, "details": {"static permittivity": "a mean over directions, with 40.1 along a, 43.4 across it in the plane of a and b, and 53.5 normal to that of the calculated P2_1/c cell", "electronic permittivity": "a mean over directions, with 5.36 along a, 5.43 across it in the plane of a and b, and 5.49 normal to that of the calculated P2_1/c cell", "refractive index": "a mean over directions, with 2.32 along a, 2.33 across it in the plane of a and b, and 2.34 normal to that of the calculated P2_1/c cell"}, "vCPU_hours": 2.5, "longest_run": "r²SCAN+D3 DFPT Γ-point phonons, permittivity and Born charges with their ground state (68 atoms, 12 k-points, further k-points of its own for the field's response): 9.2 min on 16 vCPUs (AMD EPYC)"}, {"method": "r²SCAN+D4", "program": "dft", "structure_from": "r²SCAN+D4", "calculation": "the dielectric response", "values": {"static permittivity": 46.9}, "details": {"static permittivity": "a mean over directions, with 41 along a, 44.8 across it in the plane of a and b, and 54.9 normal to that of the calculated P2_1/c cell"}, "vCPU_hours": 7.1, "longest_run": "r²SCAN+D4 finite-difference Γ-point phonons with their ground state (68 atoms, 12 k-points): 25 min on 16 vCPUs (AMD EPYC)", "time_is_shared_with": ["r²SCAN"]}, {"method": "r²SCAN+rVV10", "program": "dft", "structure_from": "r²SCAN+rVV10", "calculation": "the dielectric response", "values": {"static permittivity": 45.0}, "details": {"static permittivity": "a mean over directions, with 39.6 along a, 42.8 across it in the plane of a and b, and 52.6 normal to that of the calculated P2_1/c cell"}, "vCPU_hours": 5.0, "longest_run": "r²SCAN+rVV10 finite-difference Γ-point phonons with their ground state (68 atoms, 12 k-points): 17 min on 16 vCPUs (AMD EPYC)", "time_is_shared_with": ["r²SCAN"]}], "hybrid functionals": [{"method": "B3LYP", "program": "dft", "structure_from": "B3LYP", "calculation": "the dielectric response", "qualified_as": {"refractive index": "of the electrons alone, at long wavelengths", "birefringence": "of the electrons alone, at long wavelengths; in size"}, "caution": "Some of these results are doubtful; see the notes after them.", "values": {"static permittivity": 60.3, "electronic permittivity": 4.95, "refractive index": 2.23, "birefringence": 0.064}, "details": {"static permittivity": "a mean over directions, with 52.6 along a, 62.2 across it in the plane of a and b, and 66 normal to that of the calculated P2_1/c cell", "electronic permittivity": "a mean over directions, with 4.91 along a, 4.95 across it in the plane of a and b, and 5 normal to that of the calculated P2_1/c cell", "refractive index": "a mean over directions, with 2.21 along a, 2.23 across it in the plane of a and b, and 2.24 normal to that of the calculated P2_1/c cell"}, "vCPU_hours": 134, "longest_run": "B3LYP DFPT Γ-point phonons with their ground state (68 atoms, 6 k-points): 3.6 h on 32 vCPUs (AMD EPYC)"}, {"method": "HSE06", "program": "dft", "structure_from": "HSE06", "calculation": "the dielectric response", "qualified_as": {"refractive index": "of the electrons alone, at long wavelengths", "birefringence": "of the electrons alone, at long wavelengths; in size"}, "caution": "Some of these results are doubtful; see the notes after them.", "values": {"static permittivity": 49.7, "electronic permittivity": 4.89, "refractive index": 2.21, "birefringence": 0.0611}, "details": {"static permittivity": "a mean over directions, with 43.2 along a, 48.5 across it in the plane of a and b, and 57.4 normal to that of the calculated P2_1/c cell", "electronic permittivity": "a mean over directions, with 4.83 along a, 4.89 across it in the plane of a and b, and 4.94 normal to that of the calculated P2_1/c cell", "refractive index": "a mean over directions, with 2.2 along a, 2.21 across it in the plane of a and b, and 2.22 normal to that of the calculated P2_1/c cell"}, "vCPU_hours": 41, "longest_run": "HSE06 DFPT Γ-point phonons with their ground state (68 atoms, 6 k-points): 51 min on 32 vCPUs (AMD EPYC)"}, {"method": "HSE06+D3", "program": "dft", "structure_from": "HSE06+D3", "calculation": "the dielectric response", "qualified_as": {"refractive index": "of the electrons alone, at long wavelengths", "birefringence": "of the electrons alone, at long wavelengths; in size"}, "caution": "Some of these results are doubtful; see the notes after them.", "values": {"static permittivity": 40.0, "electronic permittivity": 4.93, "refractive index": 2.22, "birefringence": 0.0624}, "details": {"static permittivity": "a mean over directions, with 35.6 along a, 38.8 across it in the plane of a and b, and 45.5 normal to that of the calculated P2_1/c cell", "electronic permittivity": "a mean over directions, with 4.87 along a, 4.93 across it in the plane of a and b, and 4.97 normal to that of the calculated P2_1/c cell", "refractive index": "a mean over directions, with 2.21 along a, 2.22 across it in the plane of a and b, and 2.23 normal to that of the calculated P2_1/c cell"}, "vCPU_hours": 46, "longest_run": "HSE06+D3 DFPT Γ-point phonons with their ground state (68 atoms, 6 k-points): 50 min on 32 vCPUs (AMD EPYC)"}, {"method": "HSEsol", "program": "dft", "structure_from": "HSEsol", "calculation": "the dielectric response", "qualified_as": {"refractive index": "of the electrons alone, at long wavelengths", "birefringence": "of the electrons alone, at long wavelengths; in size"}, "caution": "Some of these results are doubtful; see the notes after them.", "values": {"static permittivity": 41.0, "electronic permittivity": 4.94, "refractive index": 2.22, "birefringence": 0.0619}, "details": {"static permittivity": "a mean over directions, with 36.4 along a, 40 across it in the plane of a and b, and 46.7 normal to that of the calculated P2_1/c cell", "electronic permittivity": "a mean over directions, with 4.89 along a, 4.95 across it in the plane of a and b, and 4.99 normal to that of the calculated P2_1/c cell", "refractive index": "a mean over directions, with 2.21 along a, 2.22 across it in the plane of a and b, and 2.23 normal to that of the calculated P2_1/c cell"}, "vCPU_hours": 167, "longest_run": "HSEsol DFPT Γ-point phonons with their ground state (68 atoms, 6 k-points): 4.6 h on 32 vCPUs (AMD EPYC)"}, {"method": "PBE0", "program": "dft", "structure_from": "PBE0", "calculation": "the dielectric response", "qualified_as": {"refractive index": "of the electrons alone, at long wavelengths", "birefringence": "of the electrons alone, at long wavelengths; in size"}, "caution": "Some of these results are doubtful; see the notes after them.", "values": {"static permittivity": 49.7, "electronic permittivity": 4.87, "refractive index": 2.21, "birefringence": 0.0613}, "details": {"static permittivity": "a mean over directions, with 43.3 along a, 48.6 across it in the plane of a and b, and 57.2 normal to that of the calculated P2_1/c cell", "electronic permittivity": "a mean over directions, with 4.81 along a, 4.87 across it in the plane of a and b, and 4.92 normal to that of the calculated P2_1/c cell", "refractive index": "a mean over directions, with 2.19 along a, 2.21 across it in the plane of a and b, and 2.22 normal to that of the calculated P2_1/c cell"}, "vCPU_hours": 145, "longest_run": "PBE0 DFPT Γ-point phonons with their ground state (68 atoms, 6 k-points): 4.1 h on 32 vCPUs (AMD EPYC)"}, {"method": "r²SCAN0", "program": "dft", "structure_from": "r²SCAN0", "calculation": "the dielectric response", "qualified_as": {"refractive index": "of the electrons alone, at long wavelengths", "birefringence": "of the electrons alone, at long wavelengths; in size"}, "values": {"static permittivity": 41.1, "electronic permittivity": 4.62, "refractive index": 2.15, "birefringence": 0.0652}, "details": {"static permittivity": "a mean over directions, with 36.3 along a, 39.8 across it in the plane of a and b, and 47.3 normal to that of the calculated P2_1/c cell", "electronic permittivity": "a mean over directions, with 4.54 along a, 4.63 across it in the plane of a and b, and 4.68 normal to that of the calculated P2_1/c cell", "refractive index": "a mean over directions, with 2.13 along a, 2.15 across it in the plane of a and b, and 2.16 normal to that of the calculated P2_1/c cell"}, "vCPU_hours": 192, "longest_run": "r²SCAN0 DFPT Γ-point phonons with their ground state (68 atoms, 6 k-points): 5.7 h on 32 vCPUs (AMD EPYC)"}, {"method": "r²SCANh", "program": "dft", "structure_from": "r²SCANh", "calculation": "the dielectric response", "qualified_as": {"refractive index": "of the electrons alone, at long wavelengths", "birefringence": "of the electrons alone, at long wavelengths; in size"}, "caution": "Some of these results are doubtful; see the notes after them.", "values": {"static permittivity": 46.4, "electronic permittivity": 5.07, "refractive index": 2.25, "birefringence": 0.0667}, "details": {"static permittivity": "a mean over directions, with 40.6 along a, 44.7 across it in the plane of a and b, and 54 normal to that of the calculated P2_1/c cell", "electronic permittivity": "a mean over directions, with 5.01 along a, 5.07 across it in the plane of a and b, and 5.12 normal to that of the calculated P2_1/c cell", "refractive index": "a mean over directions, with 2.24 along a, 2.25 across it in the plane of a and b, and 2.26 normal to that of the calculated P2_1/c cell"}, "vCPU_hours": 154, "longest_run": "r²SCANh DFPT Γ-point phonons with their ground state (68 atoms, 6 k-points): 4.4 h on 32 vCPUs (AMD EPYC)"}]}, "notes_on_the_results": {"notes_on_several_methods": [{"methods": ["LDA", "BLYP", "PBEsol", "revPBE+D3", "r²SCAN, on the structure from r²SCAN", "r²SCAN+D3"], "note": "The k-mesh may be coarse for the vibrations. It wasn't refined further, since a small error in their forces would change the static permittivity by under 4%."}, {"methods": ["B3LYP", "HSE06", "HSE06+D3", "HSEsol", "PBE0", "r²SCANh"], "note": "The field's k-mesh was a little too coarse. So the response is corrected by two thirds of the change that r²SCAN shows from that mesh to a converged one, since HSE06's electronic permittivity changed by about that share in our tests."}]}}